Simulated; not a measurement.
{"formula": "CsLiSO4", "space_group": "Pnma", "property": "lattice thermal conductivity", "of": {"temperature_K": 300}, "method": {"name": "harmonic phonons by finite displacements in r²SCAN", "program": "Our DFT code for the forces and phonopy 4.13 for the interpolation, with our own scripts for the force constants and sums", "known_error": "In our tests of r²SCAN, 11 of 136 crystals with a measured structure had an imaginary mode, and in 7 crystals whose lowest mode was at 20i to 73i cm⁻¹, VASP's lay within 9 cm⁻¹ of it."}, "notes": ["Wavevectors q are in the reciprocal axes of the conventional cell.", "The remaining notes are on the crystal's structure and ground state.", "The gap in r²SCAN is typically 20 to 30% too narrow, by our tests."], "caution": "Some of these results are doubtful; see the notes after them.", "structure": {"cell": {"a": 8.659, "b": 5.456, "c": 9.567}, "sites": [["Cs", "4c", 0.0034, 0.25, 0.2184], ["Li", "4c", 0.3204, 0.25, 0.9171], ["S", "4c", 0.2091, 0.25, 0.5798], ["O", "4c", 0.0391, 0.25, 0.5783], ["O", "4c", 0.2653, 0.25, 0.7255], ["O", "8d", 0.2316, 0.5291, 0.0071]], "relaxed_in": "r²SCAN", "starting_structure": "a measured one from the Crystallography Open Database"}, "values": {"conductivity_W_per_m_K": null}, "ground_state": {"method": "r²SCAN", "program": "our DFT code", "energy_above_hull_meV_per_atom": 0, "magnetic_order": "none"}, "notes_on_the_results": {"notes": ["No conductivity was calculated, since the Boltzmann equation needs every phonon to be real.", "There are imaginary modes at 4 of the 8 wavevectors that were calculated. The lowest calculated mode is 40i cm⁻¹ at q = (1/2, 0, 0). It has 96% of its kinetic energy on O. O moves furthest. So the crystal would distort at 0 K, unless zero-point motion prevents it. Heat can make such a structure stable, which harmonic phonons can't show."]}, "run_times": {"this_property": ["Our DFT code, r²SCAN single point (28 atoms, 32 k-points): 22 s on 4 vCPUs (AMD EPYC).", "Our DFT code, r²SCAN single point, 109 runs: from 7 s (28 atoms, 32 k-points) to 25 s (56 atoms, 16 k-points) on 16 vCPUs (AMD EPYC), summing to 28 min.", "Our DFT code, r²SCAN DFPT permittivity and Born charges with their ground state (28 atoms, 24 k-points, further k-points of its own for the field's response): 15 s on 16 vCPUs (AMD EPYC).", "phonopy, phonon spectrum and thermal properties from given force constants (28 atoms): 5 s on 4 vCPUs (AMD EPYC).", "phonopy, phonon density of states from given force constants (28 atoms): 3 s on 4 vCPUs (AMD EPYC).", "Together these used 7.6 vCPU-hours."]}}